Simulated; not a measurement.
{"series": "Capture at the (-5/-6) level of defects on a site of Hf in Hf₀.₅Zr₀.₅O₂ in hafnia's polar orthorhombic form, with Hf and Zr in alternate (001) planes", "what_changes": "the atom that is put in", "about": "These values are gathered from the members' own records, and the series may have further members that aren't given here. A pair of members is compared in the methods that have both. The methods disagree on it if two put it in opposite orders, each by more than any stated margin, and it's otherwise too close to tell if one is within that margin. Signs are counted likewise. A percentage is null where the mean size is within the margin. Agreement between methods doesn't show that they're right.", "quantities": [{"quantity": "the level above the valence band, in eV", "methods_and_checks": ["DFT, in supercells of 120 to 224 sites, with the screened hybrid HSE06, r²SCAN with 1/ε∞ of exact exchange (DD-r²SCAN), the middle-range hybrid HISS and plain r²SCAN. Each has its own band edges and its own curves, along the line between the two charges' minima. A small v is a vacancy. HSE06's levels passed their lab check, missing 55 measured ones, mostly in Si, Ge and GaN, by 0.13 eV on average (10% of the gap), while HISS's and r²SCAN's failed it. HSE06's differences within a host missed by 0.14 eV, nearly their own mean size, its only three in oxides were about 0.4 eV too shallow, and no gate oxide or silicon nitride was checked."], "members": [{"member": "W_Hf", "note": "-5 is never the stable charge. Its own record has further notes. It's outside the gap in r²SCAN. The search for starts, in HSE06 or r²SCAN, met a state well under its own lowest W_Hf(-6), at this charge or another, in which the host had rearranged further or another defect had formed. That state wasn't taken as a start.", "HSE06": 5.46, "DD-r²SCAN": 5.99, "HISS": 6.36, "r²SCAN": 4.68}, {"member": "Pt_Hf", "note": "-5 is never the stable charge. Its own record has further notes. In Pt_Hf(-5), Pt has left its site. In Pt_Hf(-6), Pt has left its site.", "HSE06": 4.19, "DD-r²SCAN": 4.61, "HISS": 4.97, "r²SCAN": 3.39}], "agreement": {"margin": 0.03, "all methods": {"on_each_member's_sign": {"agree": 2, "disagree": 0}, "on_each_pair's_order": {"agree": 1, "disagree": 0}}, "DD-r²SCAN against HSE06": {"on_each_member's_sign": {"agree": 2, "disagree": 0}, "on_each_pair's_order": {"agree": 1, "disagree": 0}, "mean_difference": 0.475, "mean_absolute_difference_as_percent_of_the_mean_size": 9.8, "mean_absolute_difference_in_changes_between_members_as_percent_of_their_mean_size": 8.7}, "HISS against HSE06": {"on_each_member's_sign": {"agree": 2, "disagree": 0}, "on_each_pair's_order": {"agree": 1, "disagree": 0}, "mean_difference": 0.84, "mean_absolute_difference_as_percent_of_the_mean_size": 17.4, "mean_absolute_difference_in_changes_between_members_as_percent_of_their_mean_size": 9.4}, "r²SCAN against HSE06": {"on_each_member's_sign": {"agree": 2, "disagree": 0}, "on_each_pair's_order": {"agree": 1, "disagree": 0}, "mean_difference": -0.79, "mean_absolute_difference_as_percent_of_the_mean_size": 16.4, "mean_absolute_difference_in_changes_between_members_as_percent_of_their_mean_size": 1.6}}}, {"quantity": "the mean of the two charges' relaxation energies, in eV", "methods_and_checks": ["DFT, in supercells of 120 to 224 sites, with the screened hybrid HSE06, r²SCAN with 1/ε∞ of exact exchange (DD-r²SCAN), the middle-range hybrid HISS and plain r²SCAN. Each has its own band edges and its own curves, along the line between the two charges' minima. A small v is a vacancy. These missed their lab check: 20 in HSE06, mostly in GaN, were too large by 0.17 eV on average (53% of their mean), as an offset and not a factor, though changes within a host were good to 28%."], "members": [{"member": "W_Hf", "note": "-5 is never the stable charge. Its own record has further notes. In r²SCAN the relaxation energy of W_Hf(-6) is from a calculated point that the curves leave out, where the carrier has partly spread.", "HSE06": 1.09, "DD-r²SCAN": 1.12, "HISS": 1.18, "r²SCAN": 0.91}, {"member": "Pt_Hf", "note": "-5 is never the stable charge. Its own record has further notes. In Pt_Hf(-5), Pt has left its site. In Pt_Hf(-6), Pt has left its site.", "HSE06": 1.03, "DD-r²SCAN": 1.09, "HISS": 1.11, "r²SCAN": 1.01}], "agreement": {"margin": 0.03, "all methods": {"on_each_member's_sign": {"agree": 2, "disagree": 0}, "on_each_pair's_order": {"agree": 0, "disagree": 1}}, "DD-r²SCAN against HSE06": {"on_each_member's_sign": {"agree": 2, "disagree": 0}, "on_each_pair's_order": {"agree": 0, "disagree": 0, "too_close_to_tell": 1}, "mean_difference": 0.045, "mean_absolute_difference_as_percent_of_the_mean_size": 4.2, "mean_absolute_difference_in_changes_between_members_as_percent_of_their_mean_size": 50.0}, "HISS against HSE06": {"on_each_member's_sign": {"agree": 2, "disagree": 0}, "on_each_pair's_order": {"agree": 1, "disagree": 0}, "mean_difference": 0.085, "mean_absolute_difference_as_percent_of_the_mean_size": 8.0, "mean_absolute_difference_in_changes_between_members_as_percent_of_their_mean_size": 16.7}, "r²SCAN against HSE06": {"on_each_member's_sign": {"agree": 2, "disagree": 0}, "on_each_pair's_order": {"agree": 0, "disagree": 1}, "mean_difference": -0.1, "mean_absolute_difference_as_percent_of_the_mean_size": 9.4, "mean_absolute_difference_in_changes_between_members_as_percent_of_their_mean_size": 266.7}}}, {"quantity": "the classical barrier to capturing an electron, in eV, where the level is in the gap and the curves give one under 2.5", "methods_and_checks": ["DFT, in supercells of 120 to 224 sites, with the screened hybrid HSE06, r²SCAN with 1/ε∞ of exact exchange (DD-r²SCAN), the middle-range hybrid HISS and plain r²SCAN. Each has its own band edges and its own curves, along the line between the two charges' minima. A small v is a vacancy. These missed their lab check: half of 16 in HSE06 were 0.12 to 2.3 eV where the measured activation energy is under 0.09, so a high one doesn't show that the real capture is slow."], "members": [{"member": "W_Hf", "note": "-5 is never the stable charge. Its own record has further notes."}, {"member": "Pt_Hf", "note": "-5 is never the stable charge. Its own record has further notes. In Pt_Hf(-5), Pt has left its site. In Pt_Hf(-6), Pt has left its site.", "HSE06": 0.03, "DD-r²SCAN": 0.09, "HISS": 0.03, "r²SCAN": 0.0}]}]}